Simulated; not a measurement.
{"formula": "Ti2Se3", "space_group": "R-3", "property": "magnetic moments under pressure", "method": {"name": "r²SCAN, from cells of slightly less and more volume with the shape and atoms relaxed, at 0 K", "program": "dft", "known_error": "In our tests of r²SCAN on three strongly magnetic metals, the net moment's fall with pressure was within 12% of the measured one in two of them, but three times too small in YFe₂, and in 29 crystals whose d ln m/d ln V was 1 or more, another meta-GGA found no magnetic order in half, and typically differed by a factor of two in the rest."}, "notes": ["The remaining notes are on the crystal's structure and ground state.", "Without a U, r²SCAN can turn an insulating sulfide or selenide with moments into a metal, as r²SCAN did GaV₄S₈ in our tests, though most such metals had no gap in HSE06 either.", "r²SCAN can give a metal moments that are too large, or that the real one lacks, and can choose the wrong order."], "caution": "The crystal's structure or ground state is in some doubt; see the notes after the results.", "structure": {"cell": {"a": 6.298, "c": 17.931}, "sites": [["Ti", "3a", 0, 0, 0], ["Ti", "3b", 0, 0, 0.5], ["Ti", "6c", 0, 0, 0.163], ["Se", "18f", 0.0007, 0.3375, 0.9181]], "relaxed_in": "r²SCAN", "starting_structure": "a calculated one from the Alexandria database"}, "values": {"log_moment_slope_with_log_volume": 9.03, "hydrostatic_bulk_modulus_GPa": 59.1}, "ground_state": {"method": "r²SCAN", "program": "dft", "energy_above_hull_meV_per_atom": 3, "magnetic_order": "ferromagnetic", "kind_of_order_is_decided_in_this_method": false}, "notes_on_the_results": {"notes": ["With 2% less and more volume (steps of 0.02 in ln V), and the shape and atoms relaxed, in the same magnetic order, the pressure changes by +1.22 and −1.14 GPa, which is a bulk modulus of 59.1 GPa. Each 1% of volume changes a by 0.37% and c by 0.26%.", "The integral of the spin density's size, which is 0.22 μB per atom, changes by −19.86% when squeezed and by +16.24% when stretched, so d ln m/d ln V is 9.03. The net moment changes by −0.160 and +0.119 μB per formula unit.", "The remaining notes are on the crystal's structure and ground state.", "The magnetic order is undecided, since the lowest states are too close to rank with confidence."]}, "run_times": {"this_property": ["r²SCAN relaxation in a fixed cell, 7 runs (10 atoms, 448 k-points, spin-polarised): from 18 s (1 step) to 45 s (4 steps) on 16 vCPUs (AMD EPYC), summing to 3.9 min."]}}